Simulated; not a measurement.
{"formula": "Zn3(PO4)2", "space_group": "P2_1/c", "property": "Seebeck coefficient against doping and temperature", "of": {"carriers": "electrons"}, "method": {"name": "Boltzmann equation at a constant relaxation time, on HSE06's bands with spin–orbit coupling, as our own script fitted them to its levels and r²SCAN's", "program": "The DFT code and BoltzTraP2 26.3.1", "known_error": "In our only tests with gaps over 1 eV in r²SCAN, on three oxides and TiCoSb, whose gaps reach 2.2 eV, it fell short of all 14 measured coefficients, typically by a third. Our checks add no k-points between the lines that a note describes, so a value can occasionally be off by several times what they show, above all where many bands cross near an edge, as in a supercell."}, "notes": ["Each mass is that of one parabolic band with as many electrons and the same conductivity or Seebeck coefficient.", "The values without an axis are for grains of all orientations side by side. In so low a symmetry the axes are the conductivity's principal ones, which are found anew at each doping and temperature.", "While one sign of carrier conducts, the coefficient depends on how the relaxation time changes with energy, and not on its length. The second set of values has scattering in proportion to the density of states, which in doped crystals missed measurements by more, nearly always falling short, and sometimes had the wrong sign.", "The highest power factor is sought among the dopings of 10¹⁷ to 10²¹ per cm³ that give the coefficient the carriers' own sign, and leave the Fermi level within 0.5 eV of the gap.", "Doping only moves the Fermi level in the static crystal's bands, which is crude at 10²¹ per cm³. Phonon drag and polarons are left out, and whether the crystal can be so doped or so heated isn't calculated.", "The remaining notes are on the crystal's structure and ground state.", "The gap in r²SCAN is typically 20 to 30% too narrow, by our tests."], "structure": {"cell": {"a": 5.042, "b": 8.426, "c": 8.656, "beta": 119.97}, "sites": [["Zn", "2a", 0, 0, 0], ["Zn", "4e", 0.0419, 0.1386, 0.6187], ["P", "4e", 0.3367, 0.6912, 0.3046], ["O", "4e", 0.184, 0.6425, 0.7487], ["O", "4e", 0.1923, 0.5794, 0.1411], ["O", "4e", 0.2753, 0.6315, 0.4503], ["O", "4e", 0.3167, 0.1976, 0.1261]], "relaxed_in": "r²SCAN", "starting_structure": "a calculated one from the Materials Project"}, "values": {"net_doping_per_cm3": [1e+18, 1e+19, 1e+20, 1e+21], "seebeck_coefficient_microvolt_per_K": {"300 K": [-391, -201, -62, null], "600 K": [-480, -285, -114, null], "900 K": [-533, -336, -154, null]}, "seebeck_coefficient_with_scattering_by_density_of_states_microvolt_per_K": {"300 K": [-347, -162, -40, null], "600 K": [-434, -241, -80, null], "900 K": [-485, -289, -114, null]}, "seebeck_coefficient_by_axis_microvolt_per_K": {"best conducting": {"300 K": [-390, -201, -61, null], "600 K": [-480, -284, -114, null], "900 K": [-532, -336, -154, null]}, "second": {"300 K": [null, null, -62, null], "600 K": [-480, -285, -114, null], "900 K": [-533, -336, -155, null]}, "third": {"300 K": [-391, -201, -62, null], "600 K": [-480, -284, -113, null], "900 K": [-532, -336, -154, null]}}, "conductivity_over_relaxation_time_1e18_per_ohm_m_s": {"300 K": [0.062, 0.62, 6.0, null], "600 K": [0.061, 0.61, 5.9, null], "900 K": [0.06, 0.6, 5.8, null]}, "conductivity_over_relaxation_time_by_axis_1e18_per_ohm_m_s": {"best conducting": {"300 K": [0.067, 0.67, 6.5, null], "600 K": [0.066, 0.66, 6.4, null], "900 K": [0.064, 0.64, 6.3, null]}, "second": {"300 K": [null, null, 6.1, null], "600 K": [0.062, 0.62, 6.0, null], "900 K": [0.061, 0.6, 5.9, null]}, "third": {"300 K": [0.057, 0.57, 5.5, null], "600 K": [0.056, 0.56, 5.5, null], "900 K": [0.055, 0.55, 5.4, null]}}, "fermi_level_above_the_conduction_band_bottom_eV": {"300 K": [-0.05, 0.02, 0.17, null], "600 K": [-0.16, -0.03, 0.16, null], "900 K": [-0.29, -0.1, 0.13, null]}, "conductivity_mass_in_electron_masses": {"300 K": [0.45, 0.45, 0.47, null], "600 K": [0.46, 0.46, 0.47, null], "900 K": [0.47, 0.47, 0.48, null]}, "seebeck_mass_in_electron_masses": {"300 K": [0.45, 0.45, 0.45, null], "600 K": [0.45, 0.45, 0.45, null], "900 K": [0.45, 0.45, 0.46, null]}, "highest_power_factor_over_relaxation_time_1e10_W_per_m_K2_s": {"300 K": 2.8, "600 K": 7.8, "900 K": 14}, "doping_at_that_power_factor_per_cm3": {"300 K": 3e+19, "600 K": 7e+19, "900 K": 1e+20}, "seebeck_coefficient_at_that_power_factor_microvolt_per_K": {"300 K": -132, "600 K": -133, "900 K": -136}, "gap_of_these_bands_eV": 5.66}, "ground_state": {"method": "r²SCAN", "program": "dft", "energy_above_hull_meV_per_atom": 0, "magnetic_order": "none"}, "notes_on_the_results": {"notes": ["The bands are r²SCAN's, corrected by a fit to HSE06's own levels at 37 k-points. Near the edges the fit misses a point that is left out of it by about 4 meV, on average.", "The bands have a gap of 5.66 eV, against a gap of 4.30 eV in r²SCAN with spin–orbit coupling.", "Within 0.3 eV of their bottom, the conduction bands have minima at Γ (one valley).", "The sums count the calculated bands' states within 1.2 eV of the band edges, with BoltzTraP2's limit on the Fermi function's argument (fd._FD_XMAX) set to 60. For the second set, our script finds the mean squared velocity at each energy in bins of 0.005 meV, on up to eight randomly shifted k-meshes.", "BoltzTraP2 interpolated the bands from 532 k-points that symmetry leaves distinct, and misses further points near the edges by about 1 meV. The crystal's lattice planes lie up to 8.4 Å apart, so each k-point near a band edge was put on a line of 16 across the zone, at right angles to those planes. As a check, the sums were repeated with lines of half as many, and with a Fourier series that is smoother from one line to the next, each time with other random shifts. That changes the given tables of Seebeck coefficients and conductivities by 4% or less, with a coefficient's size taken as at least 86 μV/K and at most 500. Any that it changes by over 5%, or doesn't give, is null, as is an axis's coefficient wherever its conductivity is. So is any mass or power factor that rests on one, or itself changes by over 10%, or whose best doping isn't settled.", "A Seebeck coefficient is also null where the Fermi level would lie over 0.5 eV beyond the gap, which wasn't calculated."]}, "run_times": {"this_property": ["r²SCAN+SOC single point with band energies, 5 runs (26 atoms, 36 k-points): from 18 s (bands at 7 k-points) to 52 s (bands at 66 k-points) on 16 vCPUs (AMD EPYC), summing to 3.2 min.", "Gaussian-process model of a hybrid's correction to the bands, 3 runs: 1 to 2 s each on 4 vCPUs (AMD EPYC), summing to 5 s.", "HSE06+SOC single point with band energies, 3 runs (26 atoms, 12 k-points, light settings): from 73 s (bands at 9 k-points) to 97 s (bands at 12 k-points) on 32 vCPUs (AMD EPYC), summing to 4.2 min.", "r²SCAN+SOC single point with band energies, 5 runs (26 atoms, 36 k-points): from 57 s (bands at 75 k-points) to 2.1 min (bands at 74 k-points) on 16 vCPUs (Intel Xeon), summing to 7.9 min.", "BoltzTraP2, band interpolation and Boltzmann transport, 3 runs (26 atoms, 14 bands): from 24 s to 26 s (both of those: 532 irreducible k-points) on 4 vCPUs (AMD EPYC), summing to 75 s.", "BoltzTraP2, band interpolation and search for valleys (26 atoms, 14 bands, 166 irreducible k-points): 3 s on 4 vCPUs (AMD EPYC).", "Together these used 5.3 vCPU-hours."]}}